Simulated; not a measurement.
{"formula": "Y5Sb3", "space_group": "P6_3/mcm", "property": "surface energy and work function", "of": {"face": "(0 0 0 1)", "terminations": ["Y3Sb3, with 2 Y at 1.57 Å beneath it as cut", "2 Y, with Y3Sb3 at 1.57 Å beneath it as cut"]}, "method": {"name": "r²SCAN+rVV10 on a slab", "program": "dft", "known_error": "In our r²SCAN tests on four faces of Fe and Ni, work functions were 0.25 to 1.0 eV too low, and Fe's mean surface energy matched measurement; other magnets' are untested."}, "notes": ["The slab was started in the crystal's magnetic order, and no other was tried at the face.", "The surface stress is rough: in our test on one face of a metal, it went from 0.8 to 1.9 N/m with the mesh and the thickness.", "The cut breaks 20.2 Y–Y (3.15 to 3.86 Å) and 17.3 Y–Sb (3.19 to 3.39 Å) bonds per nm², for the two new faces together.", "The slab's two sides differ, so its energy and stress are their means, and any pair of numbers is in the order of the terminations.", "The slab is bare and stoichiometric. A learned potential (PET-OMat) chose its cut and starting positions, from which r²SCAN+rVV10 relaxed it, with its middle held. A reconstruction may have been missed, and no other thickness was tried.", "The values leave out spin–orbit coupling."], "caution": "The crystal's structure or ground state is in some doubt; see the notes after the results.", "structure": {"cell": {"a": 8.953, "c": 6.298}, "sites": [["Y", "4d", "1/3", "2/3", 0], ["Y", "6g", 0.2485, 0, 0.25], ["Sb", "6g", 0.6125, 0, 0.25]], "relaxed_in": "r²SCAN+rVV10", "starting_structure": "a calculated one from the Materials Project", "slab": {"atoms": 32, "thickness_A": 12.6, "surface_cell": {"a": 8.95, "b": 8.95, "gamma": 120.0}}}, "values": {"mean_surface_energy_J_per_m2": 1.07, "work_function_eV": [3.57, 3.03], "mean_tensile_surface_stress_averaged_over_directions_N_per_m": 1.1, "outer_atoms_move_out_from_slab_middle_A": [{"Y": -0.14, "Sb": 0.02}, {"Y": 0.01}]}, "ground_state": {"method": "r²SCAN+rVV10", "program": "dft", "energy_above_hull_meV_per_atom": 0, "magnetic_order": "ferromagnetic", "kind_of_order_is_decided_in_this_method": false}, "notes_on_the_results": {"notes": ["Another cut of this face gives 1.09 J/m².", "The remaining notes are on the crystal's structure and ground state.", "Learned potentials relaxed some other structures of this formula and put them higher, and DFT didn't calculate them, so one may still be lower.", "The magnetic order is undecided, since the lowest states are too close to rank with confidence. DFT often gives a metal weak moments that the real one lacks, so this one's may not be real."]}, "run_times": {"this_property": ["The learned potential PET-OMat, first guess at the structure, which DFT may not use (16 atoms): 9 s on 4 vCPUs (AMD EPYC).", "The learned potential PET-OMat, screening and relaxations of candidate slabs, 3 runs (at most 96 atoms): from 50 s (1 face) to 4.2 min (11 faces) on 16 vCPUs (AMD EPYC), summing to 6.4 min.", "r²SCAN+rVV10 relaxation in a fixed cell, 5 runs (spin-polarised, cell with vacuum, 5 steps): from 63 s (32 atoms, 25 k-points) to 12 min (48 atoms, 20 k-points) on 16 vCPUs (AMD EPYC), summing to 22 min.", "r²SCAN+rVV10 single point, 8 runs (spin-polarised): from 37 s (16 atoms, 539 k-points) to 14 min (48 atoms, 35 k-points, cell with vacuum) on 16 vCPUs (AMD EPYC), summing to 32 min.", "Together these used 16 vCPU-hours.", "These runs were for 5 cuts of its faces together."]}}